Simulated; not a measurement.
{"formula": "Pt7Bi", "space_group": "Fm-3m", "property": "plasma frequency and Fermi velocity", "method": {"name": "r²SCAN", "program": "The DFT code and BoltzTraP2 26.3.1", "known_error": "In our tests on 28 metals, its plasma frequencies missed the measured ones by 13% in the median and were mostly too high, most of all in the magnets Fe and FeSn, at 1.7 and 2.6 times the measured."}, "notes": ["BoltzTraP2 interpolated the bands from 364 irreducible k-points. The sums over the Fermi surface are at 300 K, without spin–orbit coupling. The plasma frequency is Drude's, unscreened. All electrons are taken to have one mean free path λ, which isn't calculated. Correlations that make electrons heavier are left out."], "values": {"plasma_frequency_eV": 3.73, "rms_fermi_velocity_1e5_m_per_s": 2.63, "resistivity_times_mean_free_path_1e-16_ohm_m2": 10.3}, "structure": {"cell": {"a": 8.06}, "sites": [["Pt", "4a", 0, 0, 0], ["Pt", "24d", 0, 0.25, 0.25], ["Bi", "4b", 0.5, 0.5, 0.5]], "relaxed_in": "r²SCAN", "starting_structure": "a calculated one from the Open Quantum Materials Database"}, "ground_state": {"method": "r²SCAN", "program": "dft", "energy_above_hull_meV_per_atom": 70, "magnetic_order": "none"}, "notes_on_the_results": {"notes": ["On their own k-mesh, these sums have 1.26 states per eV and atom at the Fermi level."]}, "run_times": {"this_property": ["r²SCAN single point with band energies, 3 runs (8 atoms, 7×7×7 k-mesh): from 9 s (bands at 29 k-points) to 13 s (bands at 145 k-points) on 4 vCPUs (AMD EPYC), summing to 34 s.", "r²SCAN single point with band energies, 4 runs (8 atoms, 7×7×7 k-mesh): from 12 s to 21 s (both of those: bands at 320 k-points) on 16 vCPUs (AMD EPYC), summing to 62 s.", "BoltzTraP2, band interpolation and Boltzmann transport, 4 runs (8 atoms, 13 bands): from 8 s (29 irreducible k-points) to 10 s (364 irreducible k-points) on 4 vCPUs (AMD EPYC), summing to 36 s.", "Together these used 21 vCPU-minutes."]}}